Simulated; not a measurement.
{"subject": "Diffusion of one Sb adatom on W(110)", "series": ["Adatoms on W(110), in which the adatom changes", "Sb adatoms on metals' bcc (110) faces, in which the substrate's metal changes"], "substrate": "The cell has W₆₄ and one adatom, in 10.95 × 10.95 Å at 109°, and is 22.2 Å high. It was cut from the bcc crystal (a = 3.162 Å in r²SCAN+rVV10), with close-packed rows along x, and its lowest 32 atoms are held. The clean slab was relaxed in each semilocal method, also from one random shake, which found nothing lower by over 0.02 eV. No other reconstruction was tried, whatever the real face does.", "method": {"r²SCAN+rVV10": "Plane-wave PAW in the DFT code, with a cutoff of 450 eV (the middle of a smooth one), 3 × 3 k-points centred on Γ, Gaussian smearing of 0.15 eV extrapolated to zero, and a dipole correction. Sites and saddles were run without spin, unless a test of each found a lower magnetic state. Each site and saddle is converged to 0.03 eV/Å on DFT's own forces, and each saddle's DFT curvature along its path is negative or nearly zero, unless a doubt says otherwise. Forces had an SCF tolerance of 1e-6 eV an atom, which is looser than the default. Each energy had the default, and the program's search for lower electronic states.", "PBEsol": "Converged in the same way at its own lattice constant (-0.2%), with a cutoff of 420 eV. Its points began at r²SCAN+rVV10's, and it had no search of its own for other sites or paths.", "RPBE": "Converged in the same way at its own lattice constant (+1.1%), with a cutoff of 420 eV. Its points began at r²SCAN+rVV10's, and it had no search of its own for other sites or paths.", "search": "The learned potential PET-MAD-S v1.6.0, corrected to this case's 11 r²SCAN+rVV10 points, proposed the structures. From 6 unlike places it found 1 site and traced 2 paths between sites, and 2 exchanges with one surface atom, of which DFT followed the lowest if it came within about 0.6 eV of the hops. Every energy here is DFT's, but which sites a saddle joins, and the stability of each point in other directions, rest on that corrected potential. An exchange that DFT didn't follow can still end far below the adatom's lowest site.", "left_out": "The energies have no zero-point or thermal part, and no spin–orbit coupling. The cell is neutral, and the surface has no defects but those named."}, "known_errors": ["Against 87 measured barriers on flat faces, mostly of metals, r²SCAN+rVV10's median error is 26% (0.08 eV), more often too high than too low, which misses our mark of 20%. Between cases that share an adatom or a substrate and differ by over 0.1 eV, it has the right order in 169 of 186 pairs, with a mean error of 47% of the mean difference. The measurements have errors too, and those of different laboratories sometimes differ severalfold. On the 67 that all three have, the median errors are 25% in r²SCAN+rVV10, 26% in PBEsol and 19% in RPBE.", "Against 26 measured adsorption energies of metal atoms, nearly all on metals, r²SCAN+rVV10's median error is 26% (0.53 eV; always guessing the measured median gives 15%), and it binds too strongly in 21. That misses our mark of 10%.", "A harder search from other starts, begun on another potential, was made for 24 random cases of this sort. It changed none of 31 barriers by over 0.03 eV, and 2 more had a value in only one of the searches. Rearranged structures are only met by chance, and it met one over 0.1 eV below the usual search's lowest in 1 of those cases. In one its lowest site was 1.6 eV (20%) higher.", "In 15 random cases on flat metals, two more layers with a finer k-mesh and more vacuum changed barriers by a mean of 0.01 eV (2% of their mean size) and at most 0.03 eV, and adsorption energies by a mean of 0.04 eV (1% or less of their mean size) and at most 0.14 eV. In 1 case the larger cell gave no barrier. In one more the two cells' lowest sites were unlike structures, 2.8 eV apart.", "In 11 random cases on flat metals, a wider cell changed barriers by a mean of 0.01 eV (3% of their mean size) and at most 0.07 eV, and adsorption energies by a mean of 0.04 eV (1% of their mean size) and at most 0.11 eV. In one more the two cells' lowest sites were unlike structures, 1.1 eV apart."], "meanings": "An adsorption energy is from the clean slab and the free atom, and is negative where the atom binds. A barrier for hopping is the highest saddle on the lowest route that was found from the adatom's lowest site to a copy of it, less that site's energy. A structure counts as rearranged, and not as a site, if an atom of the slab has left its place, or if the adatom lies over 2 Å below where it would touch the slab from above (by covalent radii).", "energies_eV": {"barrier for hopping, in the easiest direction": {"r²SCAN+rVV10": 0.683, "PBEsol": 0.655, "RPBE": 0.597}, "adsorption energy": {"r²SCAN+rVV10": -5.041, "PBEsol": -5.155, "RPBE": -4.27}}, "agreement_between_methods": ["The barrier for hopping spans 0.086 eV among these 3 methods, or 13% of their mean size.", "The adsorption energy spans 0.885 eV among these 3 methods, or 18% of their mean size.", "They agree on the sign of each energy that more than one of them gives."], "rates_per_second": {"about": "At 25, 100, 250 and 400 °C, for crossing one copy of that saddle from the site that its barrier counts from, by transition-state theory with no tunnelling or recrossing. Every method takes r²SCAN+rVV10's prefactors, which treat the adatom alone, on a held slab, as a quantum harmonic oscillator. The prefactors haven't been checked against measurements, and an error of 0.1 eV in a barrier changes a rate 49-fold at 25 °C and 5.6-fold at 400 °C.", "hopping, in the easiest direction": {"prefactor": "2.1e12, 2.1e12, 2.1e12, 2.0e12 (from vibrations of 1.9, 3.2 and 5.0 THz at the site, and 2.9 and 5.2 THz across the saddle)", "r²SCAN+rVV10": "5.9e0, 1.2e3, 5.4e5, 1.6e7", "PBEsol": "1.7e1, 2.9e3, 1.0e6, 2.6e7", "RPBE": "1.7e2, 1.8e4, 3.6e6, 7.0e7", "fastest_over_slowest": "28, 15, 6.7, 4.4"}}, "routes_in_r²SCAN+rVV10": {"barrier for hopping, in the easiest direction": "Routes of this height span the whole plane. On the corrected potential one of them has 1 move, of 2.7 Å, and advances by (2.7, 0.0) Å."}, "sites_and_saddles_in_r²SCAN+rVV10": {"lowest site": {"place": "a long bridge (the lattice's own site)", "nearest_neighbours_A": "2 W at 2.71, 2 W at 3.05", "height_over_the_clean_slab's_outermost_atom_A": 2.15, "most_displaced_atom_of_the_slab": "W, by 0.09 Å", "adatom's_Bader_charge_e": -0.35, "adatom's_Hirshfeld_moment_muB": 0.0, "change_in_the_work_function_eV": -0.05, "atoms_around_the_adatom_A": "Sb 0.00 0.00 0.00; W 0.96 1.36 -2.14; W -0.96 -1.36 -2.14; W -1.81 1.28 -2.09; W 1.81 -1.28 -2.09; W 0.00 0.00 -4.31"}, "saddle of the hop": {"energy_over_the_lowest_site_eV": 0.683, "place": "a short bridge", "nearest_neighbours_A": "2 W at 2.68", "height_over_the_clean_slab's_outermost_atom_A": 2.27, "most_displaced_atom_of_the_slab": "W, by 0.09 Å", "adatom's_Bader_charge_e": -0.25, "adatom's_Hirshfeld_moment_muB": 0.0, "change_in_the_work_function_eV": -0.06, "adatom's_rough_share_of_the_motion_along_the_path": 0.97, "atoms_around_the_adatom_A": "Sb 0.00 0.00 0.00; W -1.46 -0.02 -2.25; W 1.46 0.02 -2.25; W -0.45 -2.57 -2.24; W 0.45 2.57 -2.24; W 2.29 -2.58 -2.26; W -2.29 2.58 -2.26"}}, "clean_surface": {"work_function_eV": {"r²SCAN+rVV10": 4.98, "PBEsol": 4.91, "RPBE": 4.67}, "top_layer's_d_band_centre_from_the_Fermi_level_eV": {"r²SCAN+rVV10": {"W": 0.0}}}, "free_atom": {"moment_muB": {"r²SCAN+rVV10": 3.0, "PBEsol": 3.0, "RPBE": 3.0}}, "run_times": ["r²SCAN+rVV10 relaxation of a bulk metal in the DFT code (1 atoms): 9 s on 8 vCPUs (AMD EPYC).", "r²SCAN+rVV10 relaxation of a clean slab (64 atoms): 432 s on 16 vCPUs (AMD EPYC).", "search for sites and paths on the learned potential PET-MAD-S v1.6.0 (65 atoms): 88 s on 8 vCPUs (Intel Xeon).", "r²SCAN+rVV10 single points that steer the search in the DFT code, 2 runs (65 atoms): 53 to 232 s each on 16 vCPUs (AMD EPYC, AMD EPYC 9755).", "search for sites and paths on the learned potential PET-MAD-S v1.6.0, corrected to the DFT points so far, 3 runs (65 atoms): 112 to 323 s each on 8 vCPUs (AMD EPYC, Intel Xeon).", "r²SCAN+rVV10 points that settle a minimum, and its search for lower states, in the DFT code (65 atoms): 615 s on 16 vCPUs (AMD EPYC).", "r²SCAN+rVV10 points that settle a saddle, and its search for lower states, in the DFT code (65 atoms): 661 s on 16 vCPUs (Intel Xeon).", "r²SCAN+rVV10 single point of a clean slab, with the search for lower states, in the DFT code (64 atoms): 322 s on 16 vCPUs (AMD EPYC).", "r²SCAN+rVV10 states of a free atom in the DFT code (1 atoms): 40 s on 8 vCPUs (AMD EPYC).", "r²SCAN+rVV10 single points for the adatom's vibrations in the DFT code, 2 runs (65 atoms): 224 to 266 s each on 16 vCPUs (AMD EPYC, Intel Xeon).", "PBEsol relaxation of a bulk metal in the DFT code (1 atoms): 8 s on 8 vCPUs (AMD EPYC).", "PBEsol relaxation of a clean slab, 2 runs (64 atoms): 22 to 196 s each on 16 vCPUs (AMD EPYC).", "PBEsol single point of a clean slab, with the search for lower states, in the DFT code (64 atoms): 198 s on 16 vCPUs (AMD EPYC).", "PBEsol states of a free atom in the DFT code (1 atoms): 12 s on 8 vCPUs (AMD EPYC).", "PBEsol points that settle a minimum, and its search for lower states, in the DFT code (65 atoms): 196 s on 16 vCPUs (AMD EPYC).", "PBEsol points that settle a saddle, and its search for lower states, in the DFT code (65 atoms): 332 s on 16 vCPUs (AMD EPYC).", "RPBE relaxation of a bulk metal in the DFT code (1 atoms): 7 s on 8 vCPUs (AMD EPYC).", "RPBE relaxation of a clean slab, 2 runs (64 atoms): 18 to 209 s each on 16 vCPUs (AMD EPYC).", "RPBE single point of a clean slab, with the search for lower states, in the DFT code (64 atoms): 231 s on 16 vCPUs (AMD EPYC).", "RPBE states of a free atom in the DFT code (1 atoms): 14 s on 8 vCPUs (AMD EPYC).", "RPBE points that settle a minimum, and its search for lower states, in the DFT code (65 atoms): 228 s on 16 vCPUs (AMD EPYC).", "RPBE points that settle a saddle, and its search for lower states, in the DFT code (65 atoms): 314 s on 16 vCPUs (Intel Xeon)."]}